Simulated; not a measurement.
{"formula": "MnMoN2", "space_group": "P6_3/mmc", "property": "band gap", "method": {"name": "HSE06, without phonons or spin–orbit coupling", "program": "dft", "known_error": "In our tests on 44 magnetic insulators of 3d metals, HSE06 missed the measured gap, mostly an edge of absorption, by 0.7 eV on average, and was usually too wide."}, "notes": ["Whether the gap is direct is judged in the zone of the magnetic cell, which is 4 times as large as the crystal's primitive cell and folds its bands.", "The remaining notes are on the crystal's structure and ground state.", "r²SCAN can choose the wrong magnetic order, or give one to a crystal that really has none."], "caution": "The crystal's structure or ground state is in some doubt; see the notes after the results.", "values": {"band_gap_eV": 1.25, "gap_type": "indirect", "least_direct_gap_eV": 1.74}, "structure": {"cell": {"a": 2.926, "c": 10.763}, "sites": [["Mn", "2a", 0, 0, 0], ["Mo", "2c", "1/3", "2/3", 0.25], ["N", "4f", "1/3", "2/3", 0.6303]], "relaxed_in": "r²SCAN", "starting_structure": "a calculated one from the Materials Cloud three-dimensional crystals database, as copied in the data set Massive Atomic Diversity"}, "ground_state": {"method": "r²SCAN", "program": "dft", "energy_above_hull_meV_per_atom": 0, "band_gap_eV": 0.76, "magnetic_order": "antiferromagnetic"}, "notes_on_the_results": {"notes": ["The remaining notes are on the crystal's structure and ground state.", "A non-collinear magnetic order, of which none was calculated, is likely to be lower.", "In its magnetic order, a distortion shifts atoms by up to 0.06 Å, which is averaged out in the structure that is given."]}, "run_times": {"this_property": ["HSE06 single point with band energies (32 atoms, 24 k-points, bands at 6 k-points, spin-polarised): 77 s on 16 vCPUs (AMD EPYC).", "PBEsol+U single point (32 atoms, 8 k-points, spin-polarised): 7 s on 4 vCPUs (AMD EPYC).", "HSE06 single point (32 atoms, 24 k-points, spin-polarised): 3.5 min on 16 vCPUs (AMD EPYC).", "Together these used 77 vCPU-minutes."]}}